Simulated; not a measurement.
{"formula": "BaMgO2", "space_group": "P4/nmm", "property": "point defect", "of": {"defect": "F on O's site", "site": ["O", "2c", 0.25, 0.25, 0.6609]}, "method": {"name": "HSE06 supercell at one k-point, with the atoms held where r²SCAN left them after a search in PBEsol, and corrected for its size", "program": "VASP 6.6.1, with our DFT code for the band gap and the permittivities, and pydefect 0.10.1 for the correction"}, "notes": ["Only the nearest neighbours are listed, so longer bonds may be left out.", "The remaining notes are on the crystal's structure and ground state.", "The gap in r²SCAN is typically 20 to 30% too narrow, by our tests."], "caution": "Some of these results are doubtful; see the notes after them.", "values": {"host_band_gap_eV": 4.19, "stable_charges": [1, 0], "transition_levels": [{"charges": "+1/0", "above_valence_band_eV": 4.17, "below_conduction_band_eV": 0.02, "kind": "shallow donor"}]}, "structure": {"origin_choice": 2, "cell": {"a": 3.935, "c": 7.799}, "sites": [["Ba", "2c", 0.25, 0.25, 0.3227], ["Mg", "2c", 0.25, 0.25, 0.921], ["O", "2a", 0.75, 0.25, 0], ["O", "2c", 0.25, 0.25, 0.6609]], "relaxed_in": "r²SCAN", "starting_structure": "a calculated one from the Alexandria database"}, "ground_state": {"method": "r²SCAN", "program": "our DFT code", "energy_above_hull_meV_per_atom": 35, "magnetic_order": "none"}, "notes_on_the_results": {"notes": ["Charges from +1 to −1 were calculated, in a supercell of 64 atoms whose images lie 11.1 Å apart. There, at one mean-value k-point, away from Γ, VASP relaxed ten defect structures with PBEsol, and then, with r²SCAN, the best at each charge that the defect held. A relaxation stops, often at its first step in the second functional, once it is predicted to gain under 4 meV more in the first or 8 meV in the second, and that gain is counted. One that runs out of steps may have up to 50 meV left. The size correction (after Kumagai and Oba) uses a static permittivity of 19.3 to 19.4 by axis. Of two sites it is on the one that is lowest at a charge of +1, by 0.18 eV in PBEsol. Its other charges were started only there, and on another site its levels may differ.", "VASP then ran HSE06 on two of the defect's structures and on the perfect cell, with the atoms held. Those are the states that were stable in r²SCAN or might become so, and the hybrid hasn't tested any other charge. The valence-band top is the perfect cell's highest level, moved by r²SCAN's step from its k-point to the true top, and the gap of 4.2 eV is HSE06's by our DFT code.", "As the Fermi level rises through the gap, the defect's charge goes from +1 to 0. (+1/0) is shallow: no deeper state of its electron was found, and a hydrogen-like model with a calculated band mass of 0.49 free-electron masses binds it by roughly 0.018 eV. No negative state was found to be stable in the gap.", "Counting from the valence-band top, the study from r²SCAN's energies, in the same gap, has (+1/0) shallow, about 0.018 eV from the conduction-band bottom by a hydrogen-like model.", "At a charge of +1, it has 1 Mg at 2.04 Å and 5 Ba at 2.84 to 2.87 Å, where O had 1 Mg at 2.03 Å and 5 Ba at 2.64 to 2.79 Å.", "In HSE06 some of the charge is in a band at a charge of 0, so that state is left out.", "At a charge of −1 the extra electrons spread widely from each of the search's usual starting structures that settled in PBEsol, whose conduction band lies too low. So three distorted starting structures were relaxed again at a k-point where that band lies 0.69 eV higher. None gave a settled structure with those electrons localised in the gap. A DX centre isn't ruled out.", "These further numbers aren't settled. A state at a charge of 0 isn't counted, since some of the charge is in a band. If it is counted, then by HSE06's own states, at +1 and 0, (+1/0) lies 0.28 eV inside the conduction band. The energy of so spread an electron depends on the cell. At its one k-point, the perfect crystal's lowest empty level lies 0.61 eV above the conduction-band bottom, and the electron gains up to 0.14 eV by exchange with itself.", "A shallow level's depth isn't the hybrid's own, since the model takes its mass and permittivity from the study in r²SCAN. HSE06 often makes so wide a gap too narrow, by a few tenths of an eV or, in the widest, by over 2 eV, so levels may lie further from one edge or both than is given, and one just inside the true gap may be missed."], "on_the_method": {"known_error": "Twenty donors' levels were 0.13 eV from measured ones on average, but the eight deeper than 0.1 eV were 0.3 off and the worst 1.2."}}, "run_times": {"this_property": ["Our DFT code, r²SCAN single point (8 atoms, 64 k-points): 3 s on 4 vCPUs (AMD EPYC).", "Our DFT code, HSE06 single point with band energies (8 atoms, 75 k-points, bands at 3 k-points): 34 s on 16 vCPUs (Intel Xeon).", "Our DFT code, r²SCAN single point with band energies (8 atoms, 144 k-points, bands at 4 k-points): 4 s on 4 vCPUs (AMD EPYC).", "Our DFT code, r²SCAN DFPT Γ-point phonons, permittivity and Born charges with their ground state (8 atoms, 64 k-points, further k-points of its own for the field's response): 36 s on 4 vCPUs (AMD EPYC).", "pydefect, finite-size charge corrections, 11 runs: 2 s each on 4 vCPUs, summing to 22 s.", "Its runs, timed or not, include those on the perfect crystal, and the semilocal search for the defect's structures."]}}